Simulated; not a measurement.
{"formula": "GdAgSe2", "space_group": "I4_1md", "property": "dielectric response", "method": {"name": "r²SCAN+rVV10 finite displacements for the vibrations and the Born charges, by forces and Berry phases, and PBEsol perturbation theory for the electronic permittivity, at 0 K, in its magnetic order and averaged over that order's domains", "program": "dft", "known_error": "In our tests on magnetic insulators, nearly all with a U, PBEsol's electronic permittivity on its own structures was typically 17% above the measured one (17 crystals, whose mean errors ran from 5 to 40%), and in CrN, where it stood in as it does here, both permittivities were about 35% above those of one measured film."}, "notes": ["The indices and the reflectance, at normal incidence, hold well below the gap and above the vibrations, and the polarisability is by Clausius and Mossotti's relation. A single permittivity is a mean over directions, and the single index and the reflectance follow from the mean electronic permittivity. The principal indices are listed lowest first, and the birefringence is their spread.", "Tensors have x along a and y in the plane of a and b, and a Born tensor is that of the atom at its site's listed position, with a row for each direction of the field. An element's sites are numbered in the structure's order.", "The listed frequencies are harmonic, at Γ and transverse, with each degenerate set given once, and a negative one is imaginary. Stability away from Γ wasn't calculated.", "The remaining notes are on the crystal's structure and ground state.", "r²SCAN+rVV10 can choose the wrong magnetic order, or give one to a crystal that really has none."], "caution": "Some of these results are doubtful; see the notes after them.", "structure": {"cell": {"a": 5.7, "c": 12.107}, "sites": [["Ag", "4a", 0, 0, 0], ["Gd", "4a", 0, 0, 0.4749], ["Se", "4a", 0, 0, 0.2359], ["Se", "4a", 0, 0, 0.712]], "relaxed_in": "r²SCAN+rVV10", "starting_structure": "a calculated one from the Materials Project"}, "values": {"static_permittivity": null, "electronic_permittivity": 12.1, "ionic_permittivity": null, "refractive_index": 3.47, "principal_refractive_indices": [3.183, 3.611, 3.611], "birefringence": 0.427, "reflectance_below_the_gap": 0.306, "electronic_polarisability_Å3_per_formula_unit": 18.5, "static_permittivity_tensor": null, "electronic_permittivity_tensor": [[13.0, 0, 0], [0, 13.0, 0], [0, 0, 10.1]], "born_charges_e": [{"site": "Ag", "mean": 1.46, "tensor": [[1.53, 0, 0], [0, 1.59, 0], [0, 0, 1.27]]}, {"site": "Gd", "mean": 4.31, "tensor": [[4.49, 0, 0], [0, 4.49, 0], [0, 0, 3.96]]}, {"site": "Se1", "mean": -2.85, "tensor": [[-3.92, 0, 0], [0, -2.04, 0], [0, 0, -2.61]]}, {"site": "Se2", "mean": -2.92, "tensor": [[-2.05, 0, 0], [0, -4.1, 0], [0, 0, -2.62]]}], "infrared_active_frequencies_cm-1": [-19, -12, 39, 56, 95, 105, 134, 139, 177, 186], "permittivity_that_each_adds": null, "other_optical_frequencies_cm-1": [37, 94, 142, 163], "highest_polar_longitudinal_frequency_cm-1": 206}, "ground_state": {"method": "r²SCAN+rVV10", "program": "dft", "energy_above_hull_meV_per_atom": 38, "magnetic_order": "antiferromagnetic"}, "notes_on_the_results": {"notes": ["Those differ slightly, which adds to the error of any difference between the runs, and can by itself fail a check.", "Perturbation theory here doesn't take r²SCAN with spin, so the electronic permittivity is PBEsol's, on the same structure. HSE06 gave no electronic permittivity. The response to a field didn't converge with the k-points of our usual mesh, and no finer one was run. So PBEsol stood in for HSE06. In our tests PBEsol+U's value was 8 to 34% above HSE06's in seven magnets, and 81% in one with a narrow gap, so it doesn't compare well with another crystal's in HSE06.", "The static permittivity is too unsure to count as a result. A polar vibration, at 19i cm⁻¹, is too near zero to tell whether the crystal would distort, since for such a vibration a real frequency under 20 cm⁻¹ can't be told from an imaginary one. From the electrons and the real vibrations alone, the static permittivity would be 26.4 in the plane of a and b and 23.7 along c, with a mean of 25.5.", "The lowest optical vibration's kinetic energy is 75% Ag, 15% Se and 10% Gd, and the highest one's 83% Se and 17% Gd.", "By site, the lowest vibration's kinetic energy is 75% Ag, 10% Gd and 10% Se2.", "With so narrow a gap the electronic permittivity can be far off.", "For comparison, the crystal was relaxed again and calculated wholly in PBEsol, without dispersion forces. Its volume there is 2.0% smaller. Its gap on the k-mesh is then 0.46 eV. That gives a mean electronic permittivity of 11.46 and no firm static one, with the lowest vibration at 33i cm⁻¹. That relaxation, and any run in PBEsol with phonons or Berry phases, count in this record's times, but not in its values.", "A separate calculation in HSE06, on the structure that is given, and free to go on to a finer k-mesh, gave a mean electronic permittivity of 7.66. HSE06 was usually the nearer to measurement in our tests on magnets, so this record's electronic permittivity and indices may be too high by more than its known error says. But with so narrow a gap HSE06's can be far off too.", "The remaining notes are on the crystal's structure and ground state.", "The crystal lies 38 meV per atom above another structure of this formula, one from Alexandria in space group P-42_1m.", "At its size, the gap in r²SCAN+rVV10 is typically 20 to 40% too narrow, by our tests, and can be under half the real one."]}, "run_times": {"this_property": ["r²SCAN+rVV10 finite-difference Γ-point phonons with their ground state (16 atoms, 60 k-points, spin-polarised): 12 min on 16 vCPUs (AMD EPYC).", "r²SCAN+rVV10 single point with Berry-phase polarisation, 25 runs (16 atoms, 5×5×5 k-mesh, spin-polarised): 36 to 95 s each on 16 vCPUs, summing to 33 min.", "HSE06 single point (16 atoms, 3×3×3 k-mesh, spin-polarised): 81 s on 16 vCPUs (AMD EPYC).", "HSE06 DFPT permittivity and Born charges with their ground state (16 atoms, 3×3×3 k-mesh, spin-polarised): 36 min on 32 vCPUs (AMD EPYC).", "PBEsol single point (16 atoms, 36 k-points, spin-polarised): 23 s on 4 vCPUs (AMD EPYC).", "PBEsol single point, 3 runs (16 atoms, spin-polarised): from 27 s (90 k-points) to 36 s (128 k-points) on 16 vCPUs (AMD EPYC), summing to 94 s.", "PBEsol single point with band energies, 5 runs (16 atoms, 90 k-points, spin-polarised): from 26 s (bands at 20 k-points) to 85 s (bands at 121 k-points) on 16 vCPUs (AMD EPYC), summing to 4.2 min.", "PBEsol DFPT permittivity and Born charges with their ground state (16 atoms, 90 k-points, 6×6×6 k-mesh for the density and further k-points of its own for the field's response, spin-polarised): 5.4 min on 32 vCPUs (AMD EPYC).", "r²SCAN+rVV10 finite-difference Γ-point phonons with their ground state (16 atoms, 240 k-points, spin-polarised): 2.4 h on 16 vCPUs (AMD EPYC).", "PBEsol relaxation (16 atoms, 48 k-points, spin-polarised, 6 steps): 38 s on 16 vCPUs (AMD EPYC).", "PBEsol DFPT Γ-point phonons, permittivity and Born charges with their ground state (16 atoms, 90 k-points, further k-points of its own for the field's response, spin-polarised): 16 min on 16 vCPUs (AMD EPYC).", "PBEsol DFPT Γ-point phonons with their ground state (16 atoms, 420 k-points, spin-polarised): 15 min on 32 vCPUs (AMD EPYC).", "Together these used 86 vCPU-hours."]}}